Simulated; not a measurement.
{"formula": "Sc4Pd2Cu", "space_group": "R-3m", "property": "orbital make-up of the electronic states", "method": {"name": "r²SCAN, with Löwdin's projections of the states", "program": "our DFT code", "known_error": "In our tests on 61 crystals, our DFT code and VASP agreed within 0.05 eV on a centre and 1 point on a share nine times in ten, but another choice of orbitals often changes a share by 10 to 60% of itself, and typically moves a centre by 0.1 eV, or by 0.3 for an early metal's d and 0.7 for a metal's p."}, "notes": ["Our DFT code projects the states on free atoms' orbitals, made orthogonal by Löwdin's method, and our own script averages over energy, so counts and shares are approximate.", "A shell's centre is the mean energy of the middle 80% of its filled states, over all its element's atoms, and its marks are the means around their 10% and 90% points. Its count includes its share of the bonds, so a formally empty shell has one too.", "Energies are from the Fermi level, and states are counted down to −12 eV, or −17 for Sc 3d. A shell may have gaps between its marks, so its centre is a mean and needn't be a level. Weight in a distant band can pull a mark far out, and the centre too.", "Densities of states are of both spins, and are converged to about 5%, except beside narrow peaks and in dips. Those at the Fermi level are averaged over about 0.1 eV, so beside a steep edge they take in its tail.", "The rest of the states lies in shells that aren't named, such as most elements' outer s, or in no orbital, as between the atoms. Most metals' empty p shells aren't projected on, so their neighbours' counts and shares take in part of that weight.", "The d shell of Sc is wide enough to take in part of the neighbours' states, so its weight in the filled states and at the Fermi level can be too high."], "values": {"filled_shells": {"Sc 3d": {"electrons_per_atom": 1.8, "centre_eV": -1.92, "lower_mark_eV": -4.2, "upper_mark_eV": -0.2}, "Pd 4d": {"electrons_per_atom": 9.2, "centre_eV": -3.94, "lower_mark_eV": -4.4, "upper_mark_eV": -3.1}, "Cu 3d": {"electrons_per_atom": 9.7, "centre_eV": -3.29, "lower_mark_eV": -4.1, "upper_mark_eV": -2.7}}, "states_at_the_fermi_level_per_eV_per_atom": 0.7, "mean_states_per_eV_per_atom_in_ranges_from_the_fermi_level": {"−1.5 to 0 eV": 0.55, "−0.3 to 0 eV": 0.81, "0 to 0.3 eV": 0.65, "0 to 1.5 eV": 1.17}, "shares_at_the_fermi_level_percent": {"Sc 3d": 65, "Pd 4d": 5, "Cu 3d": 3, "the rest": 27}, "states_at_the_fermi_level_per_eV_per_atom_of_its_element": {"Sc 3d": 0.8, "Pd 4d": 0.12, "Cu 3d": 0.16}}, "structure": {"cell": {"a": 4.603, "c": 22.331}, "sites": [["Sc", "6c", 0, 0, 0.1265], ["Sc", "6c", 0, 0, 0.3773], ["Pd", "6c", 0, 0, 0.2525], ["Cu", "3a", 0, 0, 0]], "relaxed_in": "r²SCAN", "starting_structure": "a calculated one from the Alexandria database"}, "ground_state": {"method": "r²SCAN", "program": "our DFT code", "energy_above_hull_meV_per_atom": 78, "magnetic_order": "none"}, "notes_on_the_results": {"notes": ["Within 1.5 eV of the Fermi level the density of states, per eV and atom and averaged over about 0.1 eV, is highest (1.66) at +0.80 eV. Within 1.5 eV of the Fermi level it is lowest (0.30) at −1.10 eV."]}, "run_times": {"this_property": ["Our DFT code, r²SCAN single point with density of states (7 atoms, 9×9×9 k-mesh, 17×17×17 k-mesh for the density of states): 18 s on 16 vCPUs (AMD EPYC)."]}}